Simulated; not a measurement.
{"formula": "Mg14NiZn", "space_group": "P-6m2", "property": "Bader charges", "method": {"name": "r²SCAN, with Bader's analysis of the density", "program": "our DFT code", "known_error": "In our tests on over 100 crystals, our DFT code's and VASP's mean charges of an element differed by 0.01 e in the median, and by about 0.3 e at most, in perchlorates, where our DFT code's match a calculation with all the electrons."}, "notes": ["Sites are numbered by element in the order of the structure's list, and are given only where an element's atoms differ by 0.05 e or more.", "A Bader charge is not an oxidation state: in a salt it's usually smaller, and in an alloy it also counts how the atoms share the space.", "Our own script averages the atoms' charges, and gives any maximum of the density on a bond between two like atoms of a non-metal or metalloid to those atoms.", "Electrons between the atoms, as in an electride, count as an atom's unless the density has a maximum there."], "values": {"mean_charges_e": {"Mg": 0.62, "Ni": -3.97, "Zn": -2.7}, "charges_of_unlike_sites_e": {"Mg1": -2.32, "Mg2": 1.14, "Mg3": 0.98, "Mg4": 1.16}, "mean_basin_volumes_Å3": {"Mg": 15.3, "Ni": 51.3, "Zn": 43.5}, "electrons_outside_the_atoms_per_formula_unit": 1.99}, "structure": {"cell": {"a": 6.213, "c": 9.809}, "sites": [["Mg", "2g", 0, 0, 0.2526], ["Mg", "3j", 0.8347, 0.1653, 0], ["Mg", "3k", 0.8327, 0.1673, 0.5], ["Mg", "6n", 0.4931, 0.5069, 0.2437], ["Ni", "1c", "1/3", "2/3", 0], ["Zn", "1d", "1/3", "2/3", 0.5]], "relaxed_in": "r²SCAN", "starting_structure": "a calculated one from the Alexandria database"}, "ground_state": {"method": "r²SCAN", "program": "our DFT code", "energy_above_hull_meV_per_atom": 74, "magnetic_order": "none"}, "notes_on_the_results": {"notes": ["The density has maxima away from the nuclei, whose 1.99 electrons per formula unit belong to no atom.", "The basins leave out 6% of the cell, where the density is under 0.001 electrons per bohr³ or belongs to no atom."]}, "run_times": {"this_property": ["Our DFT code, r²SCAN single point with Bader charges (16 atoms, 847 k-points): 53 s on 16 vCPUs (Intel Xeon)."]}}